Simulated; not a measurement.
{"formula": "Cs6AuCl5", "space_group": "C2/m", "property": "Bader charges", "method": {"name": "r²SCAN+rVV10, with Bader's analysis of the density", "program": "our DFT code", "known_error": "In our tests on over 100 crystals, our DFT code's and VASP's mean charges of an element differed by 0.01 e in the median, and by about 0.3 e at most, in perchlorates, where our DFT code's match a calculation with all the electrons."}, "notes": ["A Bader charge is not an oxidation state: in a salt it's usually smaller, and in an alloy it also counts how the atoms share the space.", "Our own script averages the atoms' charges, and gives any maximum of the density on a bond between two like atoms of a non-metal or metalloid to those atoms.", "The values leave out spin–orbit coupling.", "The remaining notes are on the crystal's structure and ground state.", "In our tests on compounds of Rh, Ir, Pd, Pt or Au with oxygen or a halogen, the gap in r²SCAN+rVV10 was typically 30 to 50% narrower than HSE06's, which may itself be too wide.", "With spin–orbit coupling a gap in r²SCAN+rVV10 is usually too narrow, so it needn't be nearer the real one than the gap without."], "values": {"mean_charges_e": {"Cs": 0.84, "Au": -0.78, "Cl": -0.85}, "mean_basin_volumes_Å3": {"Cs": 39.9, "Au": 49.4, "Cl": 39.8}}, "structure": {"cell": {"a": 8.523, "b": 14.762, "c": 8.52, "beta": 109.49}, "sites": [["Cs", "4i", 0.2559, 0, 0.7472], ["Cs", "8j", 0.2453, 0.33, 0.7464], ["Au", "2a", 0, 0, 0], ["Cl", "2d", 0, 0.5, 0.5], ["Cl", "4g", 0, 0.3327, 0], ["Cl", "4h", 0, 0.1643, 0.5]], "relaxed_in": "r²SCAN+rVV10", "starting_structure": "a calculated one from the Alexandria database"}, "ground_state": {"method": "r²SCAN+rVV10", "program": "our DFT code", "energy_above_hull_meV_per_atom": 53, "magnetic_order": "none"}, "notes_on_the_results": {"notes": ["The basins leave out 3% of the cell, where the density is under 0.001 electrons per bohr³."]}, "run_times": {"this_property": ["Our DFT code, r²SCAN+rVV10 single point with Bader charges (12 atoms, 100 k-points): 22 s on 16 vCPUs (Intel Xeon)."]}}